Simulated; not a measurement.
{"formula": "Sn2S3", "space_group": "Pnma", "property": "self-trapping of a carrier as a small polaron", "of": {"carrier": "hole"}, "method": {"name": "r²SCAN+rVV10 supercell at one k-point, searched from several distortions in PBEsol, with the carrier's self-interaction avoided by taking its energy from an orbital of the distorted, neutral cell and its forces from a run with a twentieth of it", "program": "VASP 6.6.1, with our DFT code for the permittivities", "known_error": "In 34 cases in oxides and halides, of which only three were free holes, it agreed with measurement on whether a carrier traps itself."}, "notes": ["A starting distortion around a single atom was calculated for Sn and S.", "Only a few of the crystal's bonds and sites were distorted, so a trap elsewhere isn't ruled out.", "The values leave out spin–orbit coupling."], "caution": "The crystal's structure or ground state is in some doubt; see the notes after the results.", "values": {"trapping_energy_eV": 0.0}, "structure": {"cell": {"a": 8.974, "b": 3.758, "c": 14.084}, "sites": [["Sn", "4c", 0.0213, 0.25, 0.1682], ["Sn", "4c", 0.163, 0.25, 0.5517], ["S", "4c", 0.0199, 0.25, 0.3935], ["S", "4c", 0.1633, 0.25, 0.996], ["S", "4c", 0.2844, 0.25, 0.7122]], "relaxed_in": "r²SCAN+rVV10", "starting_structure": "a measured one from the Crystallography Open Database"}, "ground_state": {"method": "r²SCAN+rVV10", "program": "our DFT code", "energy_above_hull_meV_per_atom": 0, "magnetic_order": "none"}, "notes_on_the_results": {"notes": ["The supercell has 60 atoms, and its images lie 9.7 Å apart. In that cell, at one mean-value k-point, away from Γ, VASP relaxed four starting distortions with PBEsol, in which none bound the hole, and then the likeliest of them with r²SCAN+rVV10. In r²SCAN+rVV10, at that k-point, the undistorted cell's highest filled orbital is 59% on S and 41% on Sn, counting only what lies within spheres about the atoms.", "No self-trapped hole was found. From the likeliest starting structure it spread too far to count as localised in both functionals, even when the forces that it exerts on the atoms were artificially increased. So the trapping energy is given as 0. A large polaron, wider than the cell, isn't ruled out.", "The remaining notes are on the crystal's structure and ground state.", "At its size, the gap in r²SCAN+rVV10 is typically 20 to 40% too narrow, by our tests, and can be under half the real one."]}, "run_times": {"this_property": ["Our DFT code, r²SCAN single point, 2 runs (20 atoms): 13 s (20 k-points) and 23 s (84 k-points) on 4 vCPUs (AMD EPYC).", "Our DFT code, r²SCAN single point with band energies, 3 runs (20 atoms, 48 k-points): from 8 s (bands at 18 k-points) to 13 s (bands at 75 k-points) on 16 vCPUs (AMD EPYC), summing to 31 s.", "Our DFT code, r²SCAN single point with band energies (20 atoms, 48 k-points, bands at 5 k-points): 23 s on 4 vCPUs (AMD EPYC).", "Our DFT code, r²SCAN DFPT Γ-point phonons, permittivity and Born charges with their ground state (20 atoms, 48 k-points, further k-points of its own for the field's response): 94 s on 16 vCPUs (AMD EPYC).", "pydefect, finite-size charge corrections: 2 s on 4 vCPUs (Intel Xeon)."]}}